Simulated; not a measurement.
{"formula": "HfCoGa", "space_group": "P-62m", "property": "phonon-limited electrical resistivity", "method": {"name": "An attempt at harmonic phonons and their coupling to the electrons by linear response in r²SCAN, without spin–orbit coupling", "program": "dft", "known_error": "In our tests, several metals that have been made had an imaginary phonon in PBEsol, and of the 48 that didn't, three had one in r²SCAN."}, "notes": ["The run wasn't on the structure given, but on the one to which it relaxes again in r²SCAN without moments.", "The remaining notes are on the crystal's structure and ground state.", "r²SCAN can give a metal moments that are too large, or that the real one lacks, and can choose the wrong order."], "caution": "The crystal's structure or ground state is in some doubt; see the notes after the results.", "structure": {"cell": {"a": 6.967, "c": 3.229}, "sites": [["Hf", "3f", 0.398, 0, 0], ["Co", "1a", 0, 0, 0], ["Co", "2d", "1/3", "2/3", 0.5], ["Ga", "3g", 0.7329, 0, 0.5]], "relaxed_in": "r²SCAN", "starting_structure": "a calculated one from the Materials Project"}, "values": {"resistivity_300K_microohm_cm": null}, "ground_state": {"method": "r²SCAN", "program": "dft", "energy_above_hull_meV_per_atom": 0, "magnetic_order": "ferrimagnetic", "kind_of_order_is_decided_in_this_method": false}, "notes_on_the_results": {"notes": ["No value is given. The ground state has moments, which a run in PBEsol didn't keep, and this calculation is of the crystal without them.", "In r²SCAN it has an imaginary harmonic phonon, of 5.7i meV at q = (0.5, 0, 0.5) in the reciprocal axes of the cell that is given. The crystal may distort, or be held by its atoms' own motion, or the functional may be wrong. In that phonon, Co has 68% of the atoms' mean square displacement and Ga 30%. That displacement is 67% along c and 33% in the plane of a and b. Of the mean square motion between Co and its nearest neighbours (Ga and Hf), 14% is along the bonds and the rest across them.", "The remaining notes are on the crystal's structure and ground state.", "The magnetic order is undecided, since most of the net moment is that of Co spins, alone or in chains or layers, on which the other spins' couplings largely cancel, and no order was obtained that differs only in that these alternate."]}, "run_times": {"this_property": ["r²SCAN single point, 2 runs (9 atoms): 10 s (112 k-points) and 25 s (735 k-points) on 4 vCPUs (AMD EPYC).", "r²SCAN relaxation (9 atoms, 324 k-points, 5 steps): 31 s on 4 vCPUs (AMD EPYC).", "r²SCAN DFPT electron–phonon coupling with its ground state, Boltzmann resistivity and Eliashberg equations, stopped early after an imaginary phonon (9 atoms, 432 k-points, 16-point q-mesh): 4.9 min on 60 vCPUs (Intel Xeon).", "Together these used 5.0 vCPU-hours."]}}